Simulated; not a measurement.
{"formula": "Ga2O3", "space_group": "R-3c", "property": "a dopant's or impurity's charge states, levels and formation energy", "of": {"defect": "Pb on Ga's site"}, "series": ["Guests on Ga's site in Ga2O3 (R-3c)", "Pb on Ga's site in different crystals"], "results": {"r²SCAN": {"method": {"name": "r²SCAN supercell at one k-point, searched from several starting structures in PBEsol, corrected for its size, and set against HSE06's band edges, with the energies of the states that are stable or nearly so from a larger supercell of 190 atoms", "program": "VASP 6.6.1 for the supercells and the alignment of the band edges, and our DFT code for the host's permittivities, gap in HSE06 and competing phases, with our own scripts for the search, the relaxations and the size correction", "known_error": "As it's run here, 16 levels of single donors were 0.12 eV from measured ones on average, or 39% of their mean depth. It gave no value for 4 more, which may be the harder ones. The tests of the method as it's run here weren't blind: the calculation, and our rules for which values count, were refined after results on those cases had been seen, though nothing was fitted to them. With earlier builds and no larger supercell, a blind test missed our pass mark on 20 donors, whose depths were 0.15 eV from measured ones on average (75% of the mean depth). Formation energies were checked only for 8 interstitial 3d metals in Si, and were 0.43 eV (16%) from measured ones on average, and mostly too low.", "formation_energies": "They are VASP's, all lowered by 0.11 eV, which is our DFT code's difference from it on single points at a charge of +1, each with its own elements. That is because VASP's PAW files here are lighter."}, "values": {"host_band_gap_in_HSE06_eV": 4.64, "stable_charges": [1, 0, -1], "transition_levels": [{"charges": "+1/0", "above_valence_band_eV": 3.58, "below_conduction_band_eV": 1.06}, {"charges": "0/-1", "above_valence_band_eV": 3.63, "below_conduction_band_eV": 1.01}], "formation_energy_with_fermi_level_at_valence_band_top_eV": {"+1": -0.86, "0": 2.72, "-1": 6.35}, "formation_energy_with_fermi_level_in_mid_gap_eV": 1.46, "growth_for_these_energies": {"favours_the_defect": "most", "chemical_potentials_from_elements_at_0_K_eV": {"Pb": -1.47, "Ga": -3.53}, "in_equilibrium_with": ["O₂ gas at 1000 K and 1 bar", "solid PbGa₂O₄ from the Materials Project"]}, "unpaired_electrons": {"+1": 0, "0": 1, "-1": 0}, "capture_of_a_carrier": {"charge_before": 0, "captures": "hole", "zero_phonon_line_eV": 3.58, "relaxation_energy_eV": 1.18, "mean_phonon_energy_meV": 63, "huang_rhys_factor": 18.5, "classical_barrier_to_nonradiative_capture_eV": 1.23, "emission_peak_if_radiative_eV": 2.41, "emission_width_at_300_K_eV": 0.7}}, "bader_charges": {"method": "Bader's partition of r²SCAN's density in our DFT code, on VASP's structures and spins, in units of e. They are usually much smaller than formal charges.", "by_the_cell's_charge": {"+1": {"guest": 2.2, "atom_that_it_replaces": 2.01, "nearest_neighbours": [{"element": "O", "count": 6, "mean_charge": -1.27, "in_the_perfect_crystal": -1.34}]}, "0": {"guest": 1.74, "atom_that_it_replaces": 2.01, "nearest_neighbours": [{"element": "O", "count": 6, "mean_charge": -1.29, "in_the_perfect_crystal": -1.34}]}, "−1": {"guest": 1.39, "atom_that_it_replaces": 2.01, "nearest_neighbours": [{"element": "O", "count": 6, "mean_charge": -1.34, "in_the_perfect_crystal": -1.34}]}}}, "second_code": {"method": "Our DFT code repeated the stable states in r²SCAN as single points on VASP's structures and spins, with its own PAW files and its own energies of the elements. It then searched each for a lower electronic state, with the spin free and the atoms held. The structures, the band edges, any change in a larger supercell and any hydrogen-like estimate are taken from the first calculation, so those aren't checked.", "levels_above_valence_band": {"(+1/0)": {"VASP_eV": 3.58, "dft_eV": 3.6, "difference_as_percent_of_the_gap": 0.4}, "(0/−1)": {"VASP_eV": 3.63, "dft_eV": 3.61, "difference_as_percent_of_the_gap": -0.3}}, "formation_energy_from_the_elements_in_mid_gap": {"VASP_eV": 3.63, "dft_eV": 3.52, "difference_as_percent": -3.1}, "search_by_charge": {"+1": "It found no state more than 0.05 eV lower.", "0": "It found no state more than 0.05 eV lower.", "−1": "It found no state more than 0.05 eV lower."}}, "g0w0": {"method": "Our DFT code ran G₀W₀ from r²SCAN, without spin–orbit coupling, on the host's own cell, with a k-mesh of 3×3×3, and on the defect's closed shells, with the supercell's 80 sites and one k-point. A closed shell's quasiparticle gives the level with the atoms held, and our own code corrects that for the cell's size, taking its charge as a point. VASP's energy of the relaxation that follows is added where an electron leaves, and subtracted where one arrives. A level that takes several electrons at once is the mean of its steps. These levels weren't converged in the cell's size or checked against measurements, and a d or f level can depend strongly on the functional from which G₀W₀ starts.", "host's_gap_eV": 5.32, "levels": {"(+1/0)": {"r²SCAN's_level_as_percent_of_HSE06's_gap": 77, "G₀W₀'s_level_above_its_valence_band_eV": 3.86, "as_percent_of_its_gap": 72, "steps": [{"from_charge": 1, "to_charge": 0, "G₀W₀'s_level_with_the_atoms_held_eV": 5.11, "r²SCAN's_relaxation_energy_eV": 1.15, "change_in_a_larger_supercell_eV": -0.1}]}, "(0/−1)": {"r²SCAN's_level_as_percent_of_HSE06's_gap": 78, "G₀W₀'s_level_above_its_valence_band_eV": 3.73, "as_percent_of_its_gap": 70, "steps": [{"from_charge": -1, "to_charge": 0, "G₀W₀'s_level_with_the_atoms_held_eV": 2.88, "r²SCAN's_relaxation_energy_eV": 1.06, "change_in_a_larger_supercell_eV": -0.2}]}}}}, "HSE06": {"method": {"name": "HSE06 supercell at one k-point, with the atoms relaxed from where r²SCAN left them after a search in PBEsol, and corrected for its size, with r²SCAN's changes of energy in a larger supercell of 190 atoms", "program": "Our DFT code, after the semilocal runs in VASP 6.6.1, with our own scripts for the search, the relaxations and the size correction", "known_error": "As it's run here, 19 levels of single donors were 0.10 eV from measured ones on average, or 32% of their mean depth. It gave no value for 1 more, which may be the harder ones. The tests of the method as it's run here weren't blind: the calculation, and our rules for which values count, were refined after results on those cases had been seen, though nothing was fitted to them. With an earlier build of VASP, no larger supercell and the atoms held, a blind test missed our pass mark on 20 donors, whose depths were 0.13 eV from measured ones on average (59% of the mean depth)."}, "values": {"host_band_gap_eV": 4.64, "stable_charges": [1, -1], "further_charges_may_be_stable": true, "transition_levels": [{"charges": "+1/-1", "above_valence_band_eV": 3.59, "below_conduction_band_eV": 1.05}]}}, "DD-RSH-CAM": {"method": {"name": "DD-RSH-CAM supercell at one k-point, with the atoms relaxed from where r²SCAN left them after a search in PBEsol, and corrected for its size, with r²SCAN's changes of energy in a larger supercell of 190 atoms", "program": "Our DFT code, after the semilocal runs in VASP 6.6.1, with our own scripts for the search, the relaxations and the size correction", "known_error": "As it's run here, 20 levels of single donors were 0.15 eV from measured ones on average, or 50% of their mean depth, and mostly too deep. The tests of the method as it's run here weren't blind: the calculation, and our rules for which values count, were refined after results on those cases had been seen, though nothing was fitted to them. With an earlier build of VASP, no larger supercell and the atoms held, a blind test missed our pass mark on 17 donors, whose depths were 0.19 eV from measured ones on average (79% of the mean depth)."}, "values": {"host_band_gap_eV": 5.89, "stable_charges": [1, -1], "further_charges_may_be_stable": true, "transition_levels": [{"charges": "+1/-1", "above_valence_band_eV": 4.53, "below_conduction_band_eV": 1.37}]}}}, "formation_energy_from_the_elements_in_mid_gap": {"about": "The guest comes from its element at 0 K, and any atom that it replaces returns to its own, so no compound limits their chemical potentials. The Fermi level is in the middle of HSE06's gap, and each method has its own lowest charge there. The elements have r²SCAN's structures and magnetic orders in each method, but for weak moments and moves worth under 0.05 eV, and any change that r²SCAN found in a larger supercell is added in each. Unless it's noted otherwise, the r²SCAN and rev-vdW-DF2 values are VASP's, shifted by our DFT code's difference from it on single points in r²SCAN. The HSE06 value comes from the same code and supercells as its levels, with no dispersion forces. The rev-vdW-DF2 value comes from single points in VASP on r²SCAN's structures and spins, at each charge within 0.5 eV of the lowest in r²SCAN. HSE06's and rev-vdW-DF2's formation energies haven't been checked against measurements.", "r²SCAN": {"program": "VASP, shifted towards our DFT code", "charge": 1, "energy_eV": 3.52}, "HSE06": {"program": "our DFT code", "charge": 1, "energy_eV": 3.72, "by_charge_with_fermi_level_at_valence_band_top_eV": {"+1": 1.41, "−1": 8.59}}, "rev-vdW-DF2": {"program": "VASP, shifted towards our DFT code", "charge": 1, "energy_eV": 3.52}, "agreement": {"on_the_sign": "they agree", "spread_eV": 0.2, "spread_as_percent_of_the_mean_size": 6}}, "explaining_quantities": {"about": "These are for the first supercell, and the charges that came out stable, except those whose energy is only an estimate. Each functional relaxes from the last one's structure, and stops once it's predicted to gain under 8 meV more (16 in r²SCAN, after its first step), so distances may be a few hundredths of an Å off its own minimum, or still the last one's. One k-point can split bonds that should be equal, by as much as 6% for a soft centre in a narrow gap, and so a splitting of that size doesn't show a real distortion. A guest's move off its site may be false too. Orbitals are Kohn–Sham ones at the supercell's one k-point, which misses the band edges, and count from that functional's own valence-band top with no correction for the cell's charge, so they aren't transition levels. The nearest atoms needn't all be bonded.", "host_band_edges_on_r²SCAN's_structure_with_the_mean_potentials_aligned": {"r²SCAN": {"valence_band_top_eV": 0.0, "conduction_band_bottom_eV": 3.54}, "HSE06": {"valence_band_top_eV": -0.8, "conduction_band_bottom_eV": 3.83}}, "host_static_permittivity_in_r²SCAN_principal_values": [12.3, 12.3, 18.1], "r²SCAN": {"moments_and_shares": "within VASP's atomic spheres", "nearest_atoms_of_the_replaced_atom_Å": {"O": [1.93, 1.93, 1.93, 2.07, 2.07, 2.07]}, "by_charge": {"+1": {"nearest_atoms_Å": {"O": [2.06, 2.06, 2.06, 2.21, 2.21, 2.21]}, "guest_off_its_site_Å": 0.09, "largest_move_of_a_host_atom_Å": 0.18, "the_cell's_moment_μB": 0, "highest_filled_orbital": {"eV": -0.13, "percent_on_the_guest": 0}, "lowest_empty_orbital": {"eV": 3.57, "percent_on_the_guest": 32}}, "0": {"nearest_atoms_Å": {"O": [2.15, 2.15, 2.16, 2.36, 2.37, 2.37]}, "guest_off_its_site_Å": 0.27, "largest_move_of_a_host_atom_Å": 0.34, "the_cell's_moment_μB": 1, "moment_on_the_guest_μB": 0.26, "highest_filled_orbital": {"percent_on_the_guest": 33}, "lowest_empty_orbital": {"eV": 3.21, "percent_on_the_guest": 32}}, "-1": {"nearest_atoms_Å": {"O": [2.24, 2.24, 2.25, 2.51, 2.51]}, "guest_off_its_site_Å": 0.42, "largest_move_of_a_host_atom_Å": 0.47, "the_cell's_moment_μB": 0, "highest_filled_orbital": {"eV": 2.51, "percent_on_the_guest": 30}, "lowest_empty_orbital": {"eV": 4.92, "percent_on_the_guest": 2}}}}, "HSE06": {"moments_and_shares": "Hirshfeld's and Voronoi's, in our DFT code", "nearest_atoms_of_the_replaced_atom_Å": {"O": [1.93, 1.93, 1.93, 2.07, 2.07, 2.07]}, "by_charge": {"+1": {"nearest_atoms_Å": {"O": [2.05, 2.04, 2.05, 2.19, 2.19, 2.2]}, "guest_off_its_site_Å": 0.08, "largest_move_of_a_host_atom_Å": 0.16, "the_cell's_moment_μB": 0, "highest_filled_orbital": {"eV": -0.15, "percent_on_the_guest": 0}, "lowest_empty_orbital": {"eV": 4.89, "percent_on_the_guest": 26}}, "-1": {"nearest_atoms_Å": {"O": [2.23, 2.23, 2.23, 2.49]}, "guest_off_its_site_Å": 0.41, "largest_move_of_a_host_atom_Å": 0.45, "the_cell's_moment_μB": 0, "highest_filled_orbital": {"eV": 2.89, "percent_on_the_guest": 29}, "lowest_empty_orbital": {"eV": 6.04, "percent_on_the_guest": 1}}}}, "DD-RSH-CAM": {"moments_and_shares": "Hirshfeld's and Voronoi's, in our DFT code", "nearest_atoms_of_the_replaced_atom_Å": {"O": [1.93, 1.93, 1.93, 2.07, 2.07, 2.07]}, "by_charge": {"+1": {"nearest_atoms_Å": {"O": [2.05, 2.05, 2.05, 2.18, 2.18, 2.18]}, "guest_off_its_site_Å": 0.07, "largest_move_of_a_host_atom_Å": 0.16, "the_cell's_moment_μB": 0, "highest_filled_orbital": {"eV": -0.14, "percent_on_the_guest": 1}, "lowest_empty_orbital": {"eV": 6.31, "percent_on_the_guest": 25}}, "-1": {"nearest_atoms_Å": {"O": [2.23, 2.23, 2.23, 2.49]}, "guest_off_its_site_Å": 0.4, "largest_move_of_a_host_atom_Å": 0.45, "the_cell's_moment_μB": 0, "highest_filled_orbital": {"eV": 3.2, "percent_on_the_guest": 32}, "lowest_empty_orbital": {"eV": 7.38, "percent_on_the_guest": 1}}}}}, "structure": {"host": {"relaxed_in": "r²SCAN", "relaxed_by": "our DFT code", "cell": {"a": 4.986, "c": 13.444}, "sites": [["Ga", "12c", 0, 0, 0.1446], ["O", "18e", 0.3036, 0, 0.25]], "starting_structure": "a measured one from the Crystallography Open Database"}, "defect_in_r²SCAN": {"supercell_vectors_Å": [[-4.986, -8.635, 0.0], [-9.971, 0.0, 0.0], [-4.986, -2.878, -8.962]], "the_16_nearest_atoms_from_the_guest_by_charge_Å": {"+1": [["O", 1.06, 1.6, -0.76], ["O", -1.92, 0.12, -0.76], ["O", 0.86, -1.72, -0.75], ["O", -0.83, 1.33, 1.56], ["O", 1.56, 0.05, 1.56], ["O", -0.74, -1.38, 1.56], ["Ga", 0.0, 0.0, 2.99], ["Ga", -2.57, 1.48, 0.71], ["Ga", 0.01, -2.97, 0.71], ["Ga", 2.57, 1.49, 0.71], ["O", -1.73, 2.73, -0.73], ["O", -1.49, -2.86, -0.73], ["O", 3.23, 0.14, -0.73], ["Ga", -2.54, -1.49, -1.61], ["Ga", -0.02, 2.95, -1.6], ["Ga", 2.57, -1.45, -1.6]], "0": [["O", -2.07, 0.12, -0.57], ["O", 1.15, 1.73, -0.57], ["O", 0.93, -1.86, -0.57], ["O", -0.83, 1.34, 1.76], ["O", -0.74, -1.4, 1.76], ["O", 1.59, 0.05, 1.76], ["Ga", 0.0, 0.0, 3.07], ["Ga", -2.56, 1.46, 0.89], ["Ga", 2.55, 1.48, 0.89], ["Ga", 0.02, -2.95, 0.89], ["O", -0.75, 1.55, -2.74], ["O", -0.96, -1.43, -2.74], ["O", 1.73, -0.13, -2.74], ["O", -1.73, 2.73, -0.55], ["Ga", -0.01, 2.95, -1.42], ["Ga", -2.55, -1.5, -1.42]], "-1": [["O", 1.21, 1.84, -0.42], ["O", -2.2, 0.12, -0.42], ["O", 0.99, -1.97, -0.42], ["O", -0.84, 1.36, 1.93], ["O", -0.75, -1.41, 1.93], ["O", 1.6, 0.05, 1.93], ["Ga", -2.54, 1.43, 1.04], ["Ga", 2.52, 1.48, 1.04], ["Ga", 0.02, -2.92, 1.04], ["O", -0.76, 1.55, -2.59], ["O", 1.73, -0.12, -2.59], ["O", -0.97, -1.44, -2.59], ["Ga", 0.0, 0.0, 3.16], ["Ga", -0.01, 2.96, -1.25], ["Ga", -2.56, -1.49, -1.25], ["Ga", 2.58, -1.47, -1.25]]}}}, "notes": {"on all the methods": ["Charges from +1 to −1 were calculated, in a supercell of 80 atoms whose images lie 10.0 Å apart. There, at one mean-value k-point, away from Γ, VASP relaxed 25 defect structures with PBEsol, and then, with r²SCAN, the best at each charge that the defect held. A relaxation stops, often at its first step in the second functional, once it is predicted to gain under 4 meV more in the first or 8 meV in the second (16 after its first step), and that gain is counted. One that runs out of steps may have up to 50 meV left. The size correction (after Kumagai and Oba) uses a static permittivity of 12.3 to 18.1 by axis. Of the structures in PBEsol, 12 began from random distortions, at charges of +1, 0 and −1. Where PBEsol left other forms near the best there, the lowest few were relaxed in r²SCAN too. That stage found no clearly lower state that is counted.", "Spin–orbit coupling is left out, and could move a level in the 6p shell of Pb by half an eV or more, though hardly one in its 6s shell.", "Only the nearest neighbours are listed, so longer bonds may be left out.", "Every value leaves out spin–orbit coupling, which in r²SCAN hardly changes the host's gap.", "The host was relaxed with its symmetry kept. On a coarser k-mesh that both codes took, VASP's gap with the supercell's PAW files differs from our DFT code's in HSE06 by −0.019 eV (−0.4%), and in DD-RSH-CAM by −0.041 eV (−0.7%). The conduction-band bottom is set by our DFT code's gap, so depths below it from VASP's cells would change by as much against VASP's own.", "DD-RSH-CAM's share of exact exchange comes from the electronic permittivity in r²SCAN, and wasn't made self-consistent. Fitted to the screening in the random-phase approximation on r²SCAN's bands, its inverse range is 1.53 Å⁻¹.", "The search can still miss a lower structure. In 91 settled defects of a random sample, twelve further random starting structures at each charge that they held lowered the least energy at some Fermi level by over 0.1 eV in 11, in r²SCAN's first supercell. The median of those falls was 0.4 eV (17% of the gap), and the largest 1.9 eV. Counting unstable charges too, 27 of 424 states fell by over 0.1 eV. This record's values include no such further random structures.", "To scale any error here, 0.1 eV is 2.2% of this crystal's gap in HSE06. The tests and other runs of ours that the methods' notes cite mostly used earlier builds of the programs."], "on r²SCAN": ["Aligned by the mean electrostatic potential, HSE06's valence-band top lies 0.80 eV below r²SCAN's, and its conduction-band bottom 0.29 eV above r²SCAN's, whose gap is 3.54 eV with the supercell's settings. Unless it is said below, a deep level stays put while those edges move, so its depth changes by that edge's shift.", "With r²SCAN, VASP also relaxed the states that are stable or nearly so in a larger supercell, of 190 atoms whose images lie 13.3 Å apart, and corrected them likewise. That changed their energies by −0.01 eV at +1, −0.11 eV at 0 and −0.31 eV at −1. The results include those changes, while the structures and the relaxation that follows a capture are the first cell's. Any other charge takes the change of the nearest one that was repeated. Counting from the valence-band top, the first cell alone gave (+1/0) at 3.68 eV; (0/−1) at 3.83 eV. A still larger cell might move (+1/0) and (0/−1) by up to as much again, either way.", "At a charge of +1, it has 6 O at 2.06 to 2.21 Å, where Ga had 6 O at 1.93 to 2.07 Å. At a charge of 0, with one unpaired electron and 76% of the atoms' spin on one Pb and three O, it has 6 O at 2.15 to 2.37 Å, where Ga had 6 O at 1.93 to 2.07 Å, and lies 0.3 Å off the site. At a charge of −1, it has 6 O at 2.24 to 2.51 Å, where Ga had 6 O at 1.93 to 2.07 Å, and lies 0.4 Å off the site.", "At a charge of 0 the defect can capture a hole from the valence-band top, which frees 3.58 eV. The atoms then move, by 3.0 amu^½ Å in mass-weighted distance, and give 1.18 eV to phonons, so the emission peaks at 2.41 eV. Of that relaxation, 0.36 eV is the correction for the cell's size, mostly for the ions' polarisation beyond it. The motion and its forces are only those within the cell. By the forces that set off that motion, the phonons' mean energy is 63 meV, and so the Huang–Rhys factor is 19. That makes the band 0.64 eV wide at half its height in the cold, and 0.70 eV at 300 K. The two states' parabolas cross 1.2 eV up, which is the classical barrier to capture without light. Any error in HSE06's gap passes into these energies. Stiff modes rule the phonons' mean energy, so the Huang–Rhys factor is a lower bound. The hole is taken from its band's edge, though by this method it first traps itself in this crystal, by 0.56 eV, which would lower the zero-phonon line by as much. In our tests of an earlier version of this method in GaN, emission peaks were 0.15 to 0.9 eV too low, or 4 to 26% of its gap.", "O₂ is taken as no richer than at 1000 K and 1 bar, and all else is at 0 K. With the Fermi level less than 0.86 eV above the valence-band top its energy is below zero, so it would form until it had pushed the Fermi level back.", "The charge 0 is stable by only 0.02 eV, which is within this method's error, so it may not be stable at all. HSE06 often makes so wide a gap too narrow, by a few tenths of an eV or, in the widest, by over 2 eV, so levels may lie further from one edge or both than is given, and one just inside the true gap may be missed. The edges' error also passes into the formation energies of charged states, and of those with a shallow or localised carrier.", "The chemical potentials rest on energies at 0 K in r²SCAN, by our DFT code, of the elements, the host and any competing phases, each relaxed within its symmetry and searched for lower magnetic states in small cells. Those phases were picked from lists of known and predicted crystals by earlier calculations and learned potentials' estimates, so one may have been missed. Unmeasured cells that seem to be only the host with a little of the guest weren't counted."], "on HSE06": ["Our DFT code then relaxed the perfect cell and three of the defect's structures in HSE06, on the same lattice. The perfect cell's atoms hardly moved. The valence-band top and the gap of 4.64 eV are HSE06's by our DFT code for the crystal's own cell, whose atoms were relaxed likewise, but on a k-mesh and with its symmetry kept. That hardly changed the gap.", "At each structure's end our DFT code searched for a lower electronic state, with the net spin free. The atoms were held in that search, so it can miss a state that is lower only once they have moved. For the states that count it found none more than 0.03 eV lower.", "With r²SCAN, VASP also relaxed the states that are stable or nearly so in a larger supercell, of 190 atoms whose images lie 13.3 Å apart, and corrected them likewise. That changed their energies by −0.01 eV at +1, −0.11 eV at 0 and −0.31 eV at −1. HSE06 wasn't run in that cell, and its energies at those charges are given the same changes. A still larger cell might move a level by up to as much again, either way. Any other charge takes the change of the nearest one that was repeated.", "As the Fermi level rises through the gap, the defect's charge goes from +1 to −1. (+1/−1) lies 3.59 eV above the valence-band top and 1.05 eV below the conduction-band bottom. It takes more than one electron at once, but there the charge 0 lies 0.05 eV higher, so near that a negative U isn't shown.", "Counting from the valence-band top, the study from r²SCAN's energies, in the same gap, has (+1/0) at 3.58 eV; (0/−1) at 3.63 eV.", "At a charge of +1, it has 6 O at 2.04 to 2.20 Å, where Ga had 6 O at 1.93 to 2.07 Å. At a charge of −1, it has 6 O at 2.23 to 2.50 Å, where Ga had 6 O at 1.93 to 2.07 Å, and lies 0.4 Å off the site.", "The defect's own relaxation in HSE06 gained 0.01 eV at +1, 0.01 eV at 0 and 0.03 eV at −1.", "The following capture's numbers are only for information, and aren't settled, since one of its two states isn't counted as stable. At a charge of −1 the defect can capture a hole from the valence-band top, which frees 3.54 eV. Of that relaxation, 0.38 eV is the correction for the cell's size, mostly for the ions' polarisation beyond it. The motion and its forces are only those within the cell. By the forces that set off that motion, the phonons' mean energy is 66 meV, and so the Huang–Rhys factor is 16. That makes the band 0.61 eV wide at half its height in the cold, and 0.66 eV at 300 K. The two states' parabolas cross 1.5 eV up, which is the classical barrier to capture without light. Any error in HSE06's gap passes into these energies. This capture is at the level (0/−1), 3.54 eV above the valence-band top and 1.10 eV below the conduction-band bottom. That isn't among the levels above, since the state at a charge of 0 misses being stable by 0.05 eV where it comes nearest. In that state, with one unpaired electron and 75% of the atoms' spin on one Pb and three O, it has 6 O at 2.13 to 2.35 Å, where Ga had 6 O at 1.93 to 2.07 Å, and lies 0.3 Å off the site.", "HSE06 often makes so wide a gap too narrow, by a few tenths of an eV or, in the widest, by over 2 eV, so levels may lie further from one edge or both than is given, and one just inside the true gap may be missed."], "on DD-RSH-CAM": ["Our DFT code then relaxed the perfect cell and three of the defect's structures in DD-RSH-CAM, on the same lattice. The perfect cell's atoms moved by up to 0.01 Å, which gained 0.00 eV, and the defect's structures were given the same moves beforehand. The valence-band top and the gap of 5.89 eV are DD-RSH-CAM's by our DFT code for the crystal's own cell, whose atoms were relaxed likewise, but on a k-mesh and with its symmetry kept. That hardly changed the gap. DD-RSH-CAM's share of exact exchange falls from 100% at short range to 25% at long range, which is the inverse of the crystal's electronic permittivity, and is half way between at 0.3 Å.", "At each structure's end our DFT code searched for a lower electronic state, with the net spin free. The atoms were held in that search, so it can miss a state that is lower only once they have moved. For the states that count it found none more than 0.03 eV lower.", "With r²SCAN, VASP also relaxed the states that are stable or nearly so in a larger supercell, of 190 atoms whose images lie 13.3 Å apart, and corrected them likewise. That changed their energies by −0.01 eV at +1, −0.11 eV at 0 and −0.31 eV at −1. DD-RSH-CAM wasn't run in that cell, and its energies at those charges are given the same changes. A still larger cell might move a level by up to as much again, either way. Any other charge takes the change of the nearest one that was repeated.", "As the Fermi level rises through the gap, the defect's charge goes from +1 to −1. (+1/−1) lies 4.53 eV above the valence-band top and 1.37 eV below the conduction-band bottom. It takes more than one electron at once, but there the charge 0 lies 0.08 eV higher, so near that a negative U isn't shown.", "Counting from the valence-band top, the study from r²SCAN's energies, in HSE06's gap of 4.6 eV, has (+1/0) at 3.58 eV; (0/−1) at 3.63 eV. That puts (+1/0) 1.06 eV and (0/−1) 1.01 eV below HSE06's conduction-band bottom.", "At a charge of +1, it has 6 O at 2.05 to 2.18 Å, where Ga had 6 O at 1.93 to 2.07 Å. At a charge of −1, it has 6 O at 2.23 to 2.50 Å, where Ga had 6 O at 1.93 to 2.07 Å, and lies 0.4 Å off the site.", "The defect's own relaxation in DD-RSH-CAM gained 0.04 eV at +1, 0.03 eV at 0 and 0.04 eV at −1.", "The following capture's numbers are only for information, and aren't settled, since one of its two states isn't counted as stable. At a charge of −1 the defect can capture a hole from the valence-band top, which frees 4.45 eV. Of that relaxation, 0.39 eV is the correction for the cell's size, mostly for the ions' polarisation beyond it. The motion and its forces are only those within the cell. By the forces that set off that motion, the phonons' mean energy is 67 meV, and so the Huang–Rhys factor is 16. That makes the band 0.64 eV wide at half its height in the cold, and 0.69 eV at 300 K. The two states' parabolas cross 2.5 eV up, which is the classical barrier to capture without light. Any error in DD-RSH-CAM's gap passes into these energies. This capture is at the level (0/−1), 4.45 eV above the valence-band top and 1.45 eV below the conduction-band bottom. That isn't among the levels above, since the state at a charge of 0 misses being stable by 0.08 eV where it comes nearest. In that state, with one unpaired electron and 77% of the atoms' spin on one Pb and three O, it has 6 O at 2.14 to 2.35 Å, where Ga had 6 O at 1.93 to 2.07 Å, and lies 0.3 Å off the site.", "In our tests on oxides of Zn, Cd or main-group metals, DD-RSH-CAM's gap was usually wider than the measured one, in nine of them by 0.7 eV on average. So this gap may be too wide, and levels may lie nearer one edge or both than is given."]}, "run_times": ["HSE06 single point, with a search for lower states, in our DFT code, 2 runs (80 atoms): 212 to 761 s each on 8 vCPUs (AMD EPYC, Intel Xeon).", "HSE06 relaxation, with a search for lower states, in our DFT code, 4 runs (80 atoms): 111 to 985 s each on 8 vCPUs (AMD EPYC, Intel Xeon).", "HSE06 band edges of the host in our DFT code (10 atoms): 11 s on 16 vCPUs (AMD EPYC).", "HSE06 relaxation of the host's own cell in our DFT code (10 atoms): 19 s on 8 vCPUs (AMD EPYC).", "DD-RSH-CAM single point, with a search for lower states, in our DFT code, 2 runs (80 atoms): 341 to 2,520 s each on 8 vCPUs (AMD EPYC, Intel Xeon).", "DD-RSH-CAM relaxation, with a search for lower states, in our DFT code, 4 runs (80 atoms): 235 to 2,337 s each on 8 vCPUs (AMD EPYC, Intel Xeon).", "DD-RSH-CAM band edges of the host in our DFT code (10 atoms): 16 s on 16 vCPUs (AMD EPYC).", "DD-RSH-CAM relaxation of the host's own cell in our DFT code (10 atoms): 51 s on 8 vCPUs (AMD EPYC).", "DD-RSH-CAM band edges of the host in our DFT code (10 atoms): 34 s on 8 vCPUs (AMD EPYC).", "HSE06 single point of a reference in our DFT code, 2 runs (1 to 4 atoms): 18 to 37 s each on 8 vCPUs (AMD EPYC).", "r²SCAN single point, with a search for lower states, in our DFT code, 4 runs (80 atoms): 33 to 239 s each on 8 vCPUs (AMD EPYC, Intel Xeon).", "r²SCAN single point of a reference in our DFT code, 2 runs (1 to 4 atoms): 4 s each on 8 vCPUs (AMD EPYC).", "G₀W₀ of the host in our DFT code (10 atoms): 5 s on 16 vCPUs (AMD EPYC).", "G₀W₀ of a doped supercell in our DFT code, 2 runs (80 atoms): 112 to 208 s each on 16 vCPUs (AMD EPYC, Intel Xeon)."]}